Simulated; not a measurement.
{"formula": "LiSrLaTeO6", "space_group": "F-43m", "property": "refractive index and optical absorption", "method": {"name": "r²SCAN by independent particles, moved to HSE06's gap, without excitons, local fields, phonons or spin–orbit coupling", "program": "dft", "known_error": "In our tests on 54 crystals with direct gaps over 1.2 eV, it missed the refractive index measured below the gap by 3% on average, while Abbe numbers were about a quarter too high, and absorption near the edge was often only half the measured."}, "notes": ["If p, d or f levels of Te form a band edge, spin–orbit coupling mixes them, which can brighten a weak or forbidden transition, though not one that parity forbids. r²SCAN misplaces the f levels of La, so the transitions from or to them are unreliable.", "The remaining notes are on the crystal's structure and ground state.", "The gap in r²SCAN is typically 20 to 30% too narrow, by our tests."], "values": {"refractive_index_at_long_wavelengths": 1.93, "electronic_permittivity": 3.72, "refractive_index_at_589_nm": 1.96, "abbe_number": 47, "onset_of_direct_absorption_at_1_per_μm_eV": 5.71, "onset_above_band_gap_eV": 0.18, "onset_of_direct_absorption_at_10_per_μm_eV": 5.85, "direct_absorption_at_589_nm_per_μm": 0, "efficiency_of_an_ideal_solar_cell_0.5_μm_thick_by_direct_absorption_percent": 0.0}, "structure": {"cell": {"a": 7.866}, "sites": [["Li", "4a", 0, 0, 0], ["Sr", "4c", 0.25, 0.25, 0.25], ["La", "4d", 0.75, 0.75, 0.75], ["Te", "4b", 0.5, 0.5, 0.5], ["O", "24f", 0.2576, 0, 0]], "relaxed_in": "r²SCAN", "starting_structure": "a calculated one from the Alexandria database"}, "ground_state": {"method": "r²SCAN", "program": "dft", "energy_above_hull_meV_per_atom": 16, "magnetic_order": "none"}, "notes_on_the_results": {"notes": ["Every transition is moved up by 1.35 eV, which makes the least direct gap 5.54 eV, as in HSE06. That is also its band gap.", "The transition across r²SCAN's least direct gap, at Γ, is forbidden or nearly so: its Kane energy 2|p|²/m is under 0.01 eV. The first transition at that point whose mean Kane energy is 1 eV or more lies 0.71 eV higher.", "Up to 13 eV, the mean ε₂, smoothed by 0.1 eV, has peaks of 1.2 at 6.1 eV, 5.3 at 8.5 eV, 4.5 at 10.2 eV and 4.7 at 11.4 eV.", "The onsets share the error of HSE06's gap. In our tests on crystals other than halides to which it gave 4 to 6 eV, HSE06 missed 14 measured band gaps by 0.4 eV on average, nearly always too narrow, and 28 edges of absorption by as much, either way."]}, "run_times": {"this_property": ["HSE06 single point with band energies (10 atoms, 4×4×4 k-mesh, bands at 1 k-point): 24 s on 16 vCPUs (Intel Xeon).", "r²SCAN single point with independent-particle optics (10 atoms, 5×5×5 k-mesh, 83 bands, k·p interpolation between the k-points): 37 s on 4 vCPUs (Intel Xeon).", "r²SCAN single point with independent-particle optics (10 atoms, 5×5×5 k-mesh, 1 k-point for the optics, 34 empty bands): 12 s on 4 vCPUs (Intel Xeon).", "Together these used 9.7 vCPU-minutes."]}}